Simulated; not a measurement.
{"formula": "CoNi2", "space_group": "C2/c", "property": "magnetic ground state among collinear orders", "method": {"name": "r²SCAN", "program": "our DFT code", "known_error": "On metals of V to Ni other than oxides and halides in our tests, it told rightly whether a magnet has a net moment or is an antiferromagnet in 82 of 96, made strong magnets' net moments 14% too large on average, and gave moments to 13 of 22 that have no magnetic order. Its competing phases and elements may have used any of our builds. Put on one zero, their energies agreed within 0.13 meV per atom in nine of ten, but about one magnetic run in fifty ended in another state."}, "notes": ["The moments are spins alone, and a site's is that within a sphere whose radius is about 0.4 of its atom's shortest bond.", "A label such as Ni1 counts that element's sites, in the structure's order.", "Moments that are too large can reverse the polarisation's sign, as they do in iron.", "r²SCAN puts the magnetic metals Cr, Fe and Co too low in energy beside many of their compounds, so one that has been made can seem unstable, most of all where that element is among its competing phases.", "In our tests r²SCAN made most magnetic metals' net moments too large, a few by over half. A weak moment can be several times too large, and even a large one may not be real."], "caution": "Some of these results are doubtful; see the notes after them.", "values": {"magnetic_order": "ferromagnetic", "kind_of_order_is_decided_in_this_method": true, "net_moment_μB_per_formula_unit": 3.3, "magnetisation_T": 1.21, "site_moments_μB": {"Co": 2.03, "Ni1": 0.76, "Ni2": 0.78}, "spin_polarisation_at_fermi_level_percent": -69, "list_of_orders": [{"order": "parallel spins", "energy_meV_per_magnetic_atom": 0}, {"order": "spins opposed in half of the Co–Co pairs at 2.44 Å, half of the Ni1–Ni1 pairs at 2.45 Å and 1/3 of the Co–Ni1 pairs at 2.50 Å (0.6 μB on Ni)", "energy_meV_per_magnetic_atom": 100}, {"order": "spins opposed in none of the Co–Co pairs at 2.44 Å, none of the Ni1–Ni1 pairs at 2.45 Å and 1/3 of the Co–Ni1 pairs at 2.50 Å (0.6 μB on only half of the Ni)", "energy_meV_per_magnetic_atom": 106}, {"order": "spins opposed in all of the Co–Co pairs at 2.44 Å, none of the Ni1–Ni1 pairs at 2.45 Å and half of the Co–Ni1 pairs at 2.50 Å", "energy_meV_per_magnetic_atom": 139}]}, "structure": {"cell": {"a": 4.229, "b": 7.467, "c": 4.22, "beta": 107.75}, "sites": [["Co", "4e", 0, 0.0822, 0.25], ["Ni", "4e", 0, 0.417, 0.25], ["Ni", "4e", 0, 0.7492, 0.25]], "relaxed_in": "r²SCAN", "starting_structure": "a calculated one from the Alexandria database"}, "ground_state": {"method": "r²SCAN", "program": "our DFT code", "energy_above_hull_meV_per_atom": 17}, "repeats": [{"of": "relaxation and ground state", "report": ["VASP relaxed CoNi₂ again in r²SCAN, from our DFT code's structure but with its own starting spins, with VASP's own PAW files and energies of the elements. Our DFT code's values are in brackets.", "It has space group C2/c, with a = 4.225 Å (4.229 Å), b = 7.469 Å (7.467 Å), c = 4.215 Å (4.220 Å), β = 107.68° (107.75°), and no atom shifted by more than 0.001 Å within the cell.", "Formation energy: 0.000 eV per atom (0.000).", "Volume: 10.56 Å³ per atom (10.58).", "Gap: 0.00 eV (0.00).", "Net moment: 3.32 μB per formula unit (3.30).", "Largest site moment: 2.03 μB (2.03).", "Magnetism: ferromagnetic, with a net moment of 3.32 μB per formula unit (μ₀M = 1.223 T). The moments within atomic spheres, whose radii are about 0.4 of each atom's shortest bond and so grow with it, are Co 2.03, Ni1 0.77, Ni2 0.79 μB.", "This is the lowest state found from 33 collinear starts. On the structure relaxed from parallel spins, rougher runs with fewer k-points give the states these energies in meV per Co or Ni atom, by the share of pairs that are opposed: parallel, 0; half of Co–Co at 2.44 Å, half of Ni1–Ni1 at 2.44 Å and 1/3 of Co–Ni1 at 2.50 Å (0.6 μB on Ni), +100; none of Co–Co at 2.44 Å, none of Ni1–Ni1 at 2.44 Å and 1/3 of Co–Ni1 at 2.50 Å (0.6 μB on only half of the Ni), +104; all of Co–Co at 2.44 Å, all of Ni1–Ni1 at 2.44 Å and none of Co–Ni1 at 2.50 Å (0.3 to 0.7 μB on Ni), +149. With each relaxed and with the full k-points, the best other state lies 90 meV per Co or Ni atom higher. The list leaves out further states, from +106 up."], "run_times": {"this_calculation": ["VASP, r²SCAN single point, 2 runs (6 atoms, light settings): 3.9 min (525 k-points) and 5.3 min (80 k-points, spin-polarised) on 4 vCPUs (AMD EPYC).", "VASP, r²SCAN single point, 38 runs (spin-polarised): from 4.0 min (6 atoms, 525 k-points, light settings) to 3.9 h (12 atoms, 288 k-points, light settings) on 16 vCPUs, summing to 19 h.", "VASP, r²SCAN single point (12 atoms, 400 k-points, spin-polarised): 37 min on 32 vCPUs (AMD EPYC).", "The learned potential PET-OMat, finite-difference Hessian to precondition DFT's relaxation, 5 runs: from 8 s to 12 s (both of those: 12 atoms) on 4 vCPUs, summing to 50 s.", "VASP, r²SCAN relaxation, 2 runs (6 atoms, 288 k-points, spin-polarised): 11 min (2 steps) and 2.9 h (15 steps) on 16 vCPUs (AMD EPYC).", "VASP, r²SCAN relaxation, 3 runs (spin-polarised): from 8.6 min (6 atoms, 768 k-points, 2 steps) to 43 min (12 atoms, 400 k-points, 2 steps) on 32 vCPUs, summing to 76 min.", "VASP, r²SCAN single point with band energies (6 atoms, 768 k-points, bands at 498 k-points, spin-polarised): 19 min on 16 vCPUs (AMD EPYC).", "Together these used 424 vCPU-hours."]}}], "notes_on_the_results": {"notes": ["By their coarse meshes of k-points, the list's energies can be several meV off.", "The polarisation is averaged over about 0.1 eV, and is negative since it favours the minority spin.", "Another structure of this formula, one from Alexandria in space group Immm, lies 11 meV per atom below the crystal.", "This is the lowest state found from 35 collinear starts. The list's distances and energies, per Co or Ni atom, are from rougher runs with fewer k-points, on the structure relaxed from parallel spins. With the two compared states relaxed and with the full k-points, the best other state lies 90 meV per Co or Ni atom higher. The list leaves out further states, from +106 up."]}}